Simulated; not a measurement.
{"formula": "Gd2RhAu", "space_group": "Amm2", "property": "Mössbauer parameters", "of": {"nucleus": "197Au"}, "method": {"name": "r²SCAN", "program": "dft", "known_error": "Those of linear gold(I) were 11 to 38% too small, and those of square-planar gold(III) up to 1.9 mm/s off, most of all where the measured one is near zero. These runs use the DFT code's usual PAW data, as the ground state did."}, "notes": ["The hyperfine field rests on the calculated magnetic order, leaves out its orbital and dipolar parts, which can be as large, and isn't given as a value. It has hardly been tested at this nucleus, and may be several times off.", "Spin–orbit coupling is left out, which can move the gradients at and beside Gd and Au. In our tests it moved some heavy elements' by next to nothing, and Bi's in Bi₂Se₃ by over half.", "The gradients are those of the magnetic state, whose order, uneven filling of the orbitals or slight distortion can give a site a gradient or an asymmetry that the structure's symmetry forbids.", "The line was fitted to shifts from −1.47 to +2.45 mm/s, so one outside that range may be further off.", "The remaining notes are on the crystal's structure and ground state.", "r²SCAN can choose the wrong magnetic order in a metal."], "values": {"sites": {"Au": {"isomer_shift_mm_per_s": null, "quadrupole_splitting_mm_per_s": 1.8, "Vzz_1e21_V_per_m2": 15.9, "asymmetry": 0.64, "Vzz_axis": "along b", "contact_hyperfine_field_T": null}}}, "structure": {"cell": {"a": 4.444, "b": 3.863, "c": 10.706}, "sites": [["Gd", "2a", 0, 0, 0], ["Gd", "2b", 0.5, 0, 0.282], ["Rh", "2a", 0, 0, 0.7378], ["Au", "2b", 0.5, 0, 0.5632]], "relaxed_in": "r²SCAN", "starting_structure": "a calculated one from the Open Quantum Materials Database"}, "ground_state": {"method": "r²SCAN", "program": "dft", "energy_above_hull_meV_per_atom": 8, "magnetic_order": "ferromagnetic"}, "notes_on_the_results": {"notes": ["The parameters are for atoms at rest. Velocities are for the γ ray of 77.3 keV. The splitting has the sign of eQVzz, for the ground level's tabulated quadrupole moment Q of +547 mb (Stone, IAEA, INDC(NDS)-0833, 2021).", "At Au the isomer shift comes out as +7.53 mm/s.", "At Au the calculation gives a contact hyperfine field of −89.9 T, counted as positive along the crystal's net spin moment.", "By Löwdin's projections in the DFT code, Au's d orbitals hold 9.55 electrons, and dxy + dx²−y² − (dxz + dyz)/2 − dz² is −0.02, with z along the axis of Vzz. These counts move charge from anions to cations, so they compare only between sites with like neighbours, and to about 0.03 electron. A positive imbalance makes Vzz more positive, but uneven p orbitals, which aren't counted, often outweigh it.", "The isomer shift is against a source in Pt, from the density at the nucleus by a straight line that is fitted to the measured shifts of 12 sites. It misses those by nearly a fifth of their range, so the shift isn't given as a value.", "The remaining notes are on the crystal's structure and ground state.", "The crystal lies 8 meV per atom above another structure of this formula, one built by analogy with a form of La₂RhAu, in space group P2_1/m."]}, "run_times": {"this_property": ["r²SCAN single point with electric field gradients (4 atoms, 11,172 k-points, spin-polarised): 1.7 min on 16 vCPUs (AMD EPYC).", "r²SCAN single point with electric field gradients on a coarser k-mesh as a check (4 atoms, 4,680 k-points, spin-polarised): 5.2 min on 16 vCPUs (Intel Xeon).", "r²SCAN single point (4 atoms, 2,560 k-points, spin-polarised): 69 s on 16 vCPUs (AMD EPYC).", "Together these used 2.2 vCPU-hours."]}}